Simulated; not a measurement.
{"formula": "CdZnTe2", "space_group": "Cm", "property": "Bader charges", "method": {"name": "r²SCAN+rVV10, with Bader's analysis of the density", "program": "our DFT code", "known_error": "In our tests on over 100 crystals, our DFT code's and VASP's mean charges of an element differed by 0.01 e in the median, and by about 0.3 e at most, in perchlorates, where our DFT code's match a calculation with all the electrons."}, "notes": ["A Bader charge is not an oxidation state: in a salt it's usually smaller, and in an alloy it also counts how the atoms share the space.", "Our own script averages the atoms' charges, and gives any maximum of the density on a bond between two like atoms of a non-metal or metalloid to those atoms.", "The values leave out spin–orbit coupling.", "The remaining notes are on the crystal's structure and ground state.", "The gap in r²SCAN+rVV10 is typically 20 to 30% too narrow, by our tests.", "With spin–orbit coupling a gap in r²SCAN+rVV10 is usually too narrow, so it needn't be nearer the real one than the gap without."], "structure": {"cell": {"a": 16.469, "b": 4.433, "c": 7.714, "beta": 117.39}, "sites": [["Cd", "2a", 0, 0, 0], ["Cd", "2a", 0.2414, 0, 0.9093], ["Zn", "2a", 0.4921, 0, 0.4873], ["Zn", "2a", 0.7496, 0, 0.4172], ["Te", "2a", 0.0501, 0, 0.6985], ["Te", "2a", 0.3097, 0, 0.3185], ["Te", "2a", 0.5676, 0, 0.248], ["Te", "2a", 0.8088, 0, 0.7966]], "relaxed_in": "r²SCAN+rVV10", "starting_structure": "a calculated one from the Alexandria database"}, "values": {"mean_charges_e": {"Cd": 0.59, "Zn": 0.62, "Te": -0.61}, "mean_basin_volumes_Å3": {"Cd": 23.9, "Zn": 17.3, "Te": 41.9}}, "ground_state": {"method": "r²SCAN+rVV10", "program": "our DFT code", "energy_above_hull_meV_per_atom": 19, "magnetic_order": "none"}, "notes_on_the_results": {"notes": ["The remaining notes are on the crystal's structure and ground state.", "Another structure of this formula, one from the Materials Project in space group I-42d, lies 15 meV per atom below the crystal."]}, "run_times": {"this_property": ["Our DFT code, r²SCAN+rVV10 single point with Bader charges (8 atoms, 160 k-points): 54 s on 4 vCPUs (AMD EPYC)."]}}